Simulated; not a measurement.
{"series": "the passivants of one O vacancy (at O206, a vacancy of O) in a stack of Al₂O₃ on GaN(0001), by the passivant", "what_changes": "the passivant", "about": "These values are gathered from the members' own records, and the series may have further members that aren't given here. A pair of members is compared in the methods that have both. The methods disagree on it if two put it in opposite orders, each by more than any stated margin, and it's otherwise too close to tell if one is within that margin. Signs are counted likewise. A percentage is null where the mean size is within the margin. Agreement between methods doesn't show that they're right.", "quantities": [{"quantity": "the binding energy against the free atoms or radicals, in eV, with the Fermi level at mid-gap in GaN", "methods_and_checks": ["Plane-wave PAW DFT, with waves that fade out about a cutoff of 510 eV and end at 561, the one k-point (¼, ¼, ¼) and 0.01 eV of Gaussian smearing. The meta-GGA r²SCAN and the screened hybrid HSE06 each relaxed all the atoms, at a fixed lattice. The learned potential PET-MAD proposed the forms. Each defect is in its lowest held charge, and a group such as OH is whole unless a note says otherwise. A layer's band edges are calculated apart, in the same functional on a k-mesh, and lined up by the potential at its inner atoms. They are the bulk material's, and lack a thin layer's confinement, though a monolayer's are those of the lone sheet. A crystal's have r²SCAN's shift from spin–orbit coupling, which nothing else has, and a glass's lie in the tails of its bands. Against 10 measured activation energies of H₂'s reaction with dangling bonds and of the H's loss, with zero-point terms, HSE06 was 0.35 eV off on average (16% of their size). That missed our marks, but beat predicting no change between like cases. The others' mean misses were: HISS 0.36 eV (17%), r²SCAN 0.39 eV (18%). At the Si and Ge of a channel, its barriers counted from H₂ in the gas were on average 0.33 eV too low (21%), and its energies to free an H atom 0.48 eV too high (18%). Some of the measured barriers count from H₂ dissolved in the oxide, which could move that first error by 0.1 eV (6%) either way. Those are all in Si, SiGe, SiC or SiO₂, and no other material's, passivant's or step's energy was checked. r²SCAN's anharmonic X–H stretches were on average 2.6% from 12 measured ones, some of them on free surfaces. That failed our check, as it did no better between like cases than predicting no change. Against 10 measured levels of dangling bonds at Si and SiC under SiO₂, HSE06 was 0.58 eV off on average (28% of the gap). That failed our check, as it did no better between like cases than predicting no change. On Si its +1/0 levels were on average 0.31 eV too low (28%), and its 0/−1 levels 0.13 eV too high (12%). On SiC those of a C adatom over a second-layer C, which may not be the measured centre, were 2.01 eV too high (62%). On the hollow site, which was tried afterwards, its +1/0 level was 0.43 eV too low (13%), and its 0/−1 level 0.92 eV too high (28%). Against 46 measured levels of main-group defects in bulk crystals, placed in the middle of such stacks' channels, HSE06 gave a value for 43, and was 0.13 eV off on average (7% of the gap). That missed our marks, but beat predicting no change between like cases. Against 24 measured levels of transition metals placed likewise, HSE06 was 0.18 eV off on average (13% of the gap). That passed our check. Against 9 measured levels in insulators, which are less surely assigned, HSE06 gave a value for 7, and was 0.54 eV off on average (8% of the insulator's calculated gap), mostly too low. That missed our marks, but beat predicting no change between like cases. Against 36 measured valence offsets at insulators, HSE06 was 0.73 eV off on average (36% of their size), mostly too low. That missed our marks, but beat predicting no change between like cases. HSE06's isotropic hyperfine couplings were a median of 22% from 9 measured ones. That missed our marks, but beat predicting no change between like cases. For Al₂O₃ on GaN(0001), the HSE06 barrier for holes from GaN into amorphous Al₂O₃, at its (0001) face, is 0.65 eV (60%) under the median of 5 laboratories' measurements, which span 1.4 eV. For Al₂O₃ on GaN(0001), the HSE06 barrier for holes from GaN into amorphous Al₂O₃, at its (000-1) face, is 0.56 eV (28%) under one laboratory's measurement. For Al₂O₃ on GaN(0001), the HSE06 barrier for electrons from GaN into amorphous Al₂O₃, at its (0001) face, is 0.40 eV (18%) under one laboratory's measurement. On Al₂O₃ on GaN(0001): The disorder of so small a cell leaves a built-in field of about 0.9 V/nm in the film, in HSE06, which shifts its levels with depth. The Al₂O₃ has partly ordered, following the crystal, with its O in five planes, so it is no true glass, though its band edges are taken as the glass's."], "members": [{"member": "2 H", "note": "At mid-gap HSE06 has the charge +2 when bare, and +2 with the passivant. Bare: In HSE06's charge +2 and +1 the atoms that have moved or rebonded reach nearly or right across the cell, so that form may need its own periodic images. In HSE06's charge +4 the passivant has left the vacancy's neighbours, and bonds only to O153 and O157. That charge's energies and levels are those of the open vacancy with the passivant beside it. In HSE06's charge +3 the passivant has left the vacancy's neighbours, and bonds only to O153 and O157. The vacancy has itself moved or spread, so that charge's energies and levels include a rearrangement, which the bare defect's may lack. Bare: In r²SCAN charge 0 lies 0.19 eV lower, by its relaxation alone, once the defect has moved to a site nearby, which isn't counted here. With the passivant: In HSE06's charge +3 every held start rebonded, so that the defect left the site at which it was made, or spread into the glass. A level to a charge that stayed includes that rearrangement, which needn't be undone when the carrier returns.", "HSE06": 3.25, "HISS": 3.25, "r²SCAN": 3.38}, {"member": "F", "note": "At mid-gap HSE06 has the charge +2 when bare, and +1 with the passivant. Bare: In HSE06's charge +2 and +1 the atoms that have moved or rebonded reach nearly or right across the cell, so that form may need its own periodic images. Bare: In r²SCAN charge 0 lies 0.19 eV lower, by its relaxation alone, once the defect has moved to a site nearby, which isn't counted here. ", "HSE06": 3.95, "HISS": 4.11, "r²SCAN": 4.38}, {"member": "H", "note": "At mid-gap HSE06 has the charge +2 when bare, and +3 with the passivant. Bare: In HSE06's charge +2 and +1 the atoms that have moved or rebonded reach nearly or right across the cell, so that form may need its own periodic images. In HSE06's charge +3 the passivant has left the vacancy's neighbours, and bonds only to O157. That charge's energies and levels are those of the open vacancy with the passivant beside it. Bare: In r²SCAN charge 0 lies 0.19 eV lower, by its relaxation alone, once the defect has moved to a site nearby, which isn't counted here. With the passivant: In HSE06 these atoms have left their sites in the clean stack, by up to 2.0 Å: in charge −1, H286. The energies and levels of such a charge include that rearrangement. With the passivant: In HSE06's charge +3 the stack has rebonded well beyond the defect, and an atom over 5 Å away has moved by over 1 Å. Its energy and levels include that rearrangement.", "HSE06": 1.81, "HISS": 1.78, "r²SCAN": 1.69}], "agreement": {"margin": 0.05, "all methods": {"on_each_member's_sign": {"agree": 3, "disagree": 0}, "on_each_pair's_order": {"agree": 3, "disagree": 0}}, "HISS against HSE06": {"on_each_member's_sign": {"agree": 3, "disagree": 0}, "on_each_pair's_order": {"agree": 3, "disagree": 0}, "mean_difference": 0.0433, "mean_absolute_difference_as_percent_of_the_mean_size": 2.1, "mean_absolute_difference_in_changes_between_members_as_percent_of_their_mean_size": 8.9}, "r²SCAN against HSE06": {"on_each_member's_sign": {"agree": 3, "disagree": 0}, "on_each_pair's_order": {"agree": 3, "disagree": 0}, "mean_difference": 0.147, "mean_absolute_difference_as_percent_of_the_mean_size": 7.5, "mean_absolute_difference_in_changes_between_members_as_percent_of_their_mean_size": 25.7}}}, {"quantity": "the energy that passivation takes up, in eV, with atoms exchanged with their elements and the Fermi level at mid-gap in GaN"}, {"quantity": "the level +1/0 with the passivant, in eV over the valence edge of GaN", "methods_and_checks": ["Plane-wave PAW DFT, with waves that fade out about a cutoff of 510 eV and end at 561, the one k-point (¼, ¼, ¼) and 0.01 eV of Gaussian smearing. The meta-GGA r²SCAN and the screened hybrid HSE06 each relaxed all the atoms, at a fixed lattice. The learned potential PET-MAD proposed the forms. Each defect is in its lowest held charge, and a group such as OH is whole unless a note says otherwise. A layer's band edges are calculated apart, in the same functional on a k-mesh, and lined up by the potential at its inner atoms. They are the bulk material's, and lack a thin layer's confinement, though a monolayer's are those of the lone sheet. A crystal's have r²SCAN's shift from spin–orbit coupling, which nothing else has, and a glass's lie in the tails of its bands. Against 10 measured activation energies of H₂'s reaction with dangling bonds and of the H's loss, with zero-point terms, HSE06 was 0.35 eV off on average (16% of their size). That missed our marks, but beat predicting no change between like cases. The others' mean misses were: HISS 0.36 eV (17%), r²SCAN 0.39 eV (18%). At the Si and Ge of a channel, its barriers counted from H₂ in the gas were on average 0.33 eV too low (21%), and its energies to free an H atom 0.48 eV too high (18%). Some of the measured barriers count from H₂ dissolved in the oxide, which could move that first error by 0.1 eV (6%) either way. Those are all in Si, SiGe, SiC or SiO₂, and no other material's, passivant's or step's energy was checked. r²SCAN's anharmonic X–H stretches were on average 2.6% from 12 measured ones, some of them on free surfaces. That failed our check, as it did no better between like cases than predicting no change. Against 10 measured levels of dangling bonds at Si and SiC under SiO₂, HSE06 was 0.58 eV off on average (28% of the gap). That failed our check, as it did no better between like cases than predicting no change. On Si its +1/0 levels were on average 0.31 eV too low (28%), and its 0/−1 levels 0.13 eV too high (12%). On SiC those of a C adatom over a second-layer C, which may not be the measured centre, were 2.01 eV too high (62%). On the hollow site, which was tried afterwards, its +1/0 level was 0.43 eV too low (13%), and its 0/−1 level 0.92 eV too high (28%). Against 46 measured levels of main-group defects in bulk crystals, placed in the middle of such stacks' channels, HSE06 gave a value for 43, and was 0.13 eV off on average (7% of the gap). That missed our marks, but beat predicting no change between like cases. Against 24 measured levels of transition metals placed likewise, HSE06 was 0.18 eV off on average (13% of the gap). That passed our check. Against 9 measured levels in insulators, which are less surely assigned, HSE06 gave a value for 7, and was 0.54 eV off on average (8% of the insulator's calculated gap), mostly too low. That missed our marks, but beat predicting no change between like cases. Against 36 measured valence offsets at insulators, HSE06 was 0.73 eV off on average (36% of their size), mostly too low. That missed our marks, but beat predicting no change between like cases. HSE06's isotropic hyperfine couplings were a median of 22% from 9 measured ones. That missed our marks, but beat predicting no change between like cases. For Al₂O₃ on GaN(0001), the HSE06 barrier for holes from GaN into amorphous Al₂O₃, at its (0001) face, is 0.65 eV (60%) under the median of 5 laboratories' measurements, which span 1.4 eV. For Al₂O₃ on GaN(0001), the HSE06 barrier for holes from GaN into amorphous Al₂O₃, at its (000-1) face, is 0.56 eV (28%) under one laboratory's measurement. For Al₂O₃ on GaN(0001), the HSE06 barrier for electrons from GaN into amorphous Al₂O₃, at its (0001) face, is 0.40 eV (18%) under one laboratory's measurement. On Al₂O₃ on GaN(0001): The disorder of so small a cell leaves a built-in field of about 0.9 V/nm in the film, in HSE06, which shifts its levels with depth. The Al₂O₃ has partly ordered, following the crystal, with its O in five planes, so it is no true glass, though its band edges are taken as the glass's."], "members": [{"member": "2 H", "note": "In HSE06 these two charges are never the lowest together. In HSE06's charge +4 the passivant has left the vacancy's neighbours, and bonds only to O153 and O157. That charge's energies and levels are those of the open vacancy with the passivant beside it. In HSE06's charge +3 the passivant has left the vacancy's neighbours, and bonds only to O153 and O157. The vacancy has itself moved or spread, so that charge's energies and levels include a rearrangement, which the bare defect's may lack. Bare: In r²SCAN charge 0 lies 0.19 eV lower, by its relaxation alone, once the defect has moved to a site nearby, which isn't counted here. With the passivant: In HSE06's charge +3 every held start rebonded, so that the defect left the site at which it was made, or spread into the glass. A level to a charge that stayed includes that rearrangement, which needn't be undone when the carrier returns.", "HSE06": 0.59, "HISS": 1.03, "TASK": -0.49}, {"member": "H", "note": "In HSE06 these two charges are never the lowest together. In HSE06's charge +3 the passivant has left the vacancy's neighbours, and bonds only to O157. That charge's energies and levels are those of the open vacancy with the passivant beside it. Bare: In r²SCAN charge 0 lies 0.19 eV lower, by its relaxation alone, once the defect has moved to a site nearby, which isn't counted here. With the passivant: In HSE06 these atoms have left their sites in the clean stack, by up to 2.0 Å: in charge −1, H286. The energies and levels of such a charge include that rearrangement. With the passivant: In HSE06's charge +3 the stack has rebonded well beyond the defect, and an atom over 5 Å away has moved by over 1 Å. Its energy and levels include that rearrangement.", "HSE06": 4.22, "HISS": 4.85, "TASK": 3.7, "r²SCAN": 3.51}], "agreement": {"margin": 0.05, "HISS against HSE06": {"on_each_member's_sign": {"agree": 2, "disagree": 0}, "on_each_pair's_order": {"agree": 1, "disagree": 0}, "mean_difference": 0.535, "mean_absolute_difference_as_percent_of_the_mean_size": 22.2, "mean_absolute_difference_in_changes_between_members_as_percent_of_their_mean_size": 5.2}, "TASK against HSE06": {"on_each_member's_sign": {"agree": 1, "disagree": 1}, "on_each_pair's_order": {"agree": 1, "disagree": 0}, "mean_difference": -0.8, "mean_absolute_difference_as_percent_of_the_mean_size": 33.3, "mean_absolute_difference_in_changes_between_members_as_percent_of_their_mean_size": 15.4}}}]}